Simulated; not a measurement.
{"formula": "MgAl2S4", "space_group": "R-3m", "property": "point defect", "of": {"defect": "Mg on Al's site"}, "method": {"name": "HSE06 supercell at one k-point, with the atoms held where r²SCAN+rVV10 left them after a search in PBEsol, and corrected for its size", "program": "VASP 6.6.1, with our DFT code for the band gap and the permittivities, and pydefect 0.10.1 for the correction", "known_error": "This sort of defect wasn't checked systematically, but donors' levels deeper than 0.1 eV were 0.3 eV from measured ones on average, and anion vacancies' 0.5 eV; it binds localised holes less deeply than our study in r²SCAN, by up to 2 eV in the widest gaps."}, "notes": ["Charges from +1 to −1 were calculated, in a supercell of 49 atoms whose images lie 9.8 Å apart. There, at one mean-value k-point, away from Γ, VASP relaxed ten defect structures with PBEsol, and then, with r²SCAN+rVV10, the best at each charge that the defect held. A relaxation stops, often at its first step in the second functional, once it is predicted to gain under 4 meV more in the first or 8 meV in the second, and that gain is counted. One that runs out of steps may have up to 50 meV left. The size correction (after Kumagai and Oba) uses a static permittivity of 5.8 to 8.6 by axis.", "Only the nearest neighbours are listed, so longer bonds may be left out.", "The remaining notes are on the crystal's structure and ground state.", "The gap in r²SCAN+rVV10 is typically 20 to 30% too narrow, by our tests."], "caution": "Some of these results are doubtful; see the notes after them.", "values": {"host_band_gap_eV": 2.98, "stable_charges": [0, -1], "further_charges_may_be_stable": true, "transition_levels": [{"charges": "0/-1", "above_valence_band_eV": null, "below_conduction_band_eV": null}]}, "structure": {"cell": {"a": 3.685, "c": 36.643}, "sites": [["Mg", "3a", 0, 0, 0], ["Al", "6c", 0, 0, 0.2369], ["S", "6c", 0, 0, 0.1224], ["S", "6c", 0, 0, 0.2957]], "relaxed_in": "r²SCAN+rVV10", "starting_structure": "a calculated one from the Materials Project"}, "ground_state": {"method": "r²SCAN+rVV10", "program": "our DFT code", "energy_above_hull_meV_per_atom": 38, "magnetic_order": "none"}, "notes_on_the_results": {"notes": ["VASP then ran HSE06 on two of the defect's structures and on the perfect cell, with the atoms held. Those are the states that were stable in r²SCAN or might become so, and the hybrid hasn't tested any other charge. The valence-band top is the perfect cell's highest level, moved by r²SCAN's step from its k-point to the true top, and the gap of 3.0 eV is HSE06's by our DFT code.", "As the Fermi level rises through the gap, the defect's charge goes from 0 to −1. (0/−1) isn't settled: at a charge of 0, the study in r²SCAN, with self-interaction taken out, traps its hole, and the hybrid binds it less than that study does, and by under 0.6 eV if at all, on a structure from that study. It isn't known whether the defect can turn positive.", "Counting from the valence-band top, the study from r²SCAN+rVV10's energies, in the same gap, has (0/−1) at 0.79 eV. That study's energy at a charge of 0 isn't plain r²SCAN's, whose self-interaction tends to spread a carrier. The trapped hole's energy is taken from its orbital, as calculated in the same structure without that carrier.", "At a charge of −1, it has 4 S at 2.31 to 2.47 Å, where Al had 4 S at 2.16 to 2.33 Å.", "With self-interaction taken out, the study in r²SCAN traps a hole 0.79 eV from the valence-band top, at a charge of 0. Methods can differ by half an eV or more on such a carrier, even on one structure.", "These further numbers aren't settled. A state at a charge of 0 isn't counted, since a carrier is bound less than in r²SCAN with its self-interaction taken out. If it is counted, then by HSE06's own states, at 0 and −1, (0/−1) lies 0.39 eV above the valence-band top.", "No starting structure put a second hole into the first one's distortion, so a state with two may lie lower than any here, which would deepen its level or add one.", "HSE06 often makes so wide a gap too narrow, by a few tenths of an eV or, in the widest, by over 2 eV, so levels may lie further from one edge or both than is given, and one just inside the true gap may be missed.", "The remaining notes are on the crystal's structure and ground state.", "The crystal lies 38 meV per atom above another structure of this formula, a measured one (COD 1536643) in space group Pnma."]}, "run_times": {"this_property": ["Our DFT code, r²SCAN single point, 2 runs (7 atoms): 4 s (100 k-points) and 5 s (256 k-points) on 4 vCPUs (AMD EPYC).", "Our DFT code, r²SCAN single point with band energies, 2 runs (7 atoms, 100 k-points): 4 s (bands at 19 k-points) and 5 s (bands at 59 k-points) on 4 vCPUs (AMD EPYC).", "Our DFT code, HSE06 single point with band energies (7 atoms, 100 k-points, bands at 2 k-points): 28 s on 16 vCPUs (AMD EPYC).", "Our DFT code, r²SCAN single point with band energies (7 atoms, 128 k-points, bands at 4 k-points): 8 s on 4 vCPUs (AMD EPYC).", "Our DFT code, r²SCAN DFPT Γ-point phonons, permittivity and Born charges with their ground state (7 atoms, 121 k-points, further k-points of its own for the field's response): 15 s on 16 vCPUs (AMD EPYC).", "pydefect, finite-size charge corrections, 15 runs: 2 to 4 s each on 4 vCPUs (AMD EPYC), summing to 40 s.", "Its runs, timed or not, include those on the perfect crystal, and the semilocal search for the defect's structures."]}}